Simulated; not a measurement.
{"formula": "K4BaPu3O12", "space_group": "Im-3m", "property": "band gap", "method": {"name": "HSE06, without phonons or spin–orbit coupling", "program": "dft", "known_error": "We have no test on such magnets, and in our tests on four magnetic dioxides of actinides HSE06 missed the measured gap by 0.3 eV on average."}, "notes": ["The least direct gap is taken within one spin.", "HSE06's band edges were sought on its k-mesh, at points where the ground state's bands lie at or near their edges, and where its own levels pointed to a narrower gap. So a place that symmetry doesn't fix is usually taken from those bands, and is only rough.", "HSE06 with spin–orbit coupling isn't set up here for magnets.", "Spin–orbit coupling, which is left out, splits a partly filled f shell, and may change this gap markedly.", "Coordinates of k are in the reciprocal axes of the conventional cell.", "The remaining notes are on the crystal's structure and ground state.", "A partly filled 5f shell has several states in r²SCAN, and a calculation can end in one that is up to 0.1 eV per atom above the lowest, with another gap and another ranking of the magnetic orders.", "r²SCAN puts the filled 5f levels of plutonium too high and the empty ones too low, so the real gap may be much wider than r²SCAN's, as it was by 1.5 to 2 eV in our tests of three dioxides.", "The ground state's two gaps alone don't show whether spin–orbit coupling has inverted the bands.", "r²SCAN can choose the wrong magnetic order, or give one to a crystal that really has none."], "caution": "The crystal's structure or ground state is in some doubt; see the notes after the results.", "values": {"band_gap_eV": 2.01, "gap_type": "indirect", "valence_top_at": "P", "conduction_bottom_at": "H", "least_direct_gap_eV": 2.21, "least_direct_gap_at": "near k = (0.5, 0.5, 0.29)", "band_gap_with_spin_orbit_eV": null}, "structure": {"cell": {"a": 8.734}, "sites": [["K", "8c", 0.25, 0.25, 0.25], ["Ba", "2a", 0, 0, 0], ["Pu", "6b", 0, 0.5, 0.5], ["O", "12d", 0.25, 0, 0.5], ["O", "12e", 0.2859, 0, 0]], "relaxed_in": "r²SCAN", "starting_structure": "a calculated one from the Alexandria database"}, "ground_state": {"method": "r²SCAN", "program": "dft", "energy_above_hull_meV_per_atom": 39, "band_gap_eV": 0.42, "band_gap_with_spin_orbit_eV": 0.17, "magnetic_order": "ferromagnetic"}, "notes_on_the_results": {"notes": ["Both edges belong to the majority spin.", "The remaining notes are on the crystal's structure and ground state.", "The ground state's moments on plutonium are the spins alone, without the orbital moments that spin–orbit coupling brings. The real moments on plutonium, and their order, may be quite different, or they may vanish."]}, "run_times": {"this_property": ["HSE06 single point with band energies, 2 runs (20 atoms, 3×3×3 k-mesh, bands at 5 k-points, spin-polarised): 2.1 to 3.5 min each on 16 vCPUs.", "PBEsol+U single point, 2 runs (20 atoms, 2×2×2 k-mesh, spin-polarised): 17 to 24 s each on 4 vCPUs (Intel Xeon).", "PBEsol+U search for the lowest filling of the orbitals (20 atoms, 2×2×2 k-mesh, spin-polarised, light settings): 4.8 min on 4 vCPUs (Intel Xeon).", "Together these used 1.9 vCPU-hours."]}}